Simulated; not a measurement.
{"formula": "Ga3Al", "space_group": "I4/mmm", "property": "relaxed structure and formation energy", "method": {"name": "r²SCAN", "program": "dft", "known_error": "On alloys and other crystals with few anions or none in our tests, it missed measured formation enthalpies by 0.05 eV per atom and volumes by 1.5% on average. Its competing phases and elements may have used any of our builds. Put on one zero, their energies agreed within 0.13 meV per atom in nine of ten, but about one magnetic run in fifty ended in another state."}, "notes": ["A learned potential took the relaxation's first steps, and DFT finished it. No distortion of lower symmetry was looked for, except any that an order of spins or orbitals brings, so the crystal may be unstable against one.", "The hull is built from a list of measured and predicted phases of these elements, in the same method. Most of those were relaxed by a learned potential and then loosely by DFT, which in a few left the potential's cell as it was.", "The states at the Fermi level are averaged over about 0.1 eV.", "A label such as Ga1 counts that element's sites, in the structure's order.", "The formation energy is relative to α-Ga and fcc Al.", "Our list of phases has no other structure of this formula, so none was compared.", "The relaxed crystal is itself among the listed phases, one from the Materials Project."], "values": {"formation_energy_eV_per_atom": 0.128, "energy_above_hull_meV_per_atom": 128, "cohesive_energy_eV_per_atom": 2.9, "band_gap_eV": 0.0, "states_at_fermi_level_per_eV_per_atom": 0.36, "unenhanced_sommerfeld_coefficient_mJ_per_K2_per_mol_of_atoms": 0.84, "density_g_per_cm3": 5.71, "volume_Å3_per_atom": 17.18, "magnetic_order": "none", "dimensions_of_bonding": 3, "is_polar": false, "nearest_neighbours_Å": {"Ga–Al": 2.81, "Ga–Ga": 2.81}, "neighbours": {"Ga1": "4 Al at 2.81 Å and 8 Ga at 2.95 Å [cuboctahedron]", "Ga2": "8 Ga (4 at 2.81 and 4 at 2.95 Å) and 4 Al at 2.95 Å [cuboctahedron]", "Al": "12 Ga (4 at 2.81 and 8 at 2.95 Å) [cuboctahedron]"}, "shortest_distances_of_other_pairs_Å": {"Al–Al": 3.97}, "lowest_mixture_of_other_formulas": [{"formula": "Ga", "share_of_atoms": 0.75}, {"formula": "Al", "share_of_atoms": 0.25}], "energy_above_that_mixture_meV_per_atom": 128}, "structure": {"cell": {"a": 3.971, "c": 8.714}, "sites": [["Ga", "2a", 0, 0, 0], ["Ga", "4d", 0, 0.5, 0.25], ["Al", "2b", 0, 0, 0.5]], "relaxed_in": "r²SCAN", "before_relaxation": {"source": "a calculated one from the Open Quantum Materials Database", "space_group": "I4/mmm", "cell": {"a": 4.018, "c": 8.976}, "sites": [["Ga", "2a", 0, 0, 0], ["Ga", "4d", 0, 0.5, 0.25], ["Al", "2b", 0, 0, 0.5]]}}, "notes_on_the_results": {"notes": ["No lower state came from starting with parallel or opposed spins."]}, "run_times": {"relaxation_and_ground_state": ["The learned potential PET-MAD, first guess at the structure, which DFT may not use (4 atoms): 7 s on 4 vCPUs (AMD EPYC).", "r²SCAN single point, 7 runs: from 3 s (4 atoms, 128 k-points, spin-polarised) to 9 s (8 atoms, 216 k-points, spin-polarised, light settings) on 4 vCPUs, summing to 35 s.", "r²SCAN single point (8 atoms, 288 k-points, spin-polarised, light settings): 10 s on 16 vCPUs (Intel Xeon).", "r²SCAN relaxation (4 atoms, 600 k-points, 6 steps): 8 s on 4 vCPUs (Intel Xeon).", "r²SCAN relaxation (4 atoms, 3,200 k-points, 7 steps): 12 s on 16 vCPUs (Intel Xeon).", "r²SCAN single point with band energies (4 atoms, 600 k-points, bands at 278 k-points): 10 s on 4 vCPUs (Intel Xeon).", "Together these used 9.9 vCPU-minutes."]}}